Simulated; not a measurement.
{"formula": "NiCrO4·H2O", "space_group": "C2/c", "property": "lattice thermal conductivity", "of": {"temperature_K": 600}, "method": {"name": "the phonons' Boltzmann equation with three-phonon, four-phonon and isotope scattering but none by spins, and wave-like tunnelling between branches, on forces from r²SCAN+U", "program": "The DFT code, phono3py 4.13 and FourPhonon 1.3, with our own scripts for the force constants", "known_error": "In our tests near 300 K, some in PBEsol, crystals that were too anharmonic for this method or had imaginary modes came out at 0.3 to 4 times the measured value."}, "notes": ["The crystal is taken as perfectly ordered, and any mixing of its elements on one kind of site, as in a solid solution, would usually lower the conductivity, and greatly if their masses differ widely.", "The forces are those of the antiferromagnetic state that was calculated, at 0 K. Heat that the spins carry is left out, and so is their scattering of phonons. That scattering would lower the lattice's part, above all where the spins are disordered. In our test at 300 K, MnF₂, MnO and MnTe, and NiO and Fe₂O₃ with a U, came out at 0.7 to 1.4 times their measured conductivities, but Cr₂O₃ at 3.4 times.", "An element's sites are numbered in the order in which the structure lists them.", "Wavevectors q are in the reciprocal axes of the conventional cell.", "The remaining notes are on the crystal's structure and ground state.", "In our tests on oxides of divalent Mn or Ni, the gap in r²SCAN with a U was mostly too narrow, by up to 1.8 eV.", "r²SCAN+U can choose the wrong magnetic order, or give one to a crystal that really has none."], "caution": "Some of these results are doubtful; see the notes after them.", "structure": {"cell": {"a": 6.882, "b": 8.118, "c": 7.603, "beta": 116.98}, "sites": [["Ni", "4a", 0, 0, 0], ["Cr", "4e", 0, 0.3297, 0.25], ["O", "4e", 0, 0.8765, 0.25], ["O", "8f", 0.1154, 0.2132, 0.1453], ["O", "8f", 0.1898, 0.4435, 0.4163], ["H", "8f", 0.1292, 0.1966, 0.8007]], "relaxed_in": "r²SCAN+U (U = 2.4 eV on Ni and 1 eV on Cr)", "starting_structure": "a calculated one from the Open Quantum Materials Database"}, "values": {"conductivity_W_per_m_K": null}, "ground_state": {"method": "r²SCAN+U", "program": "dft", "energy_above_hull_meV_per_atom": 0, "magnetic_order": "antiferromagnetic"}, "notes_on_the_results": {"notes": ["The conductivity isn't settled, since the calculation gives its phonons a mean width of 9.9% of their frequencies, which is too wide for the method, whose limit is 8%. That width may be the method's error, since the crystal has stiff bonds, with phonons up to 3320 cm⁻¹, and where such bonds swing, as in a molecular ion, this method can overstate four-phonon scattering. Without four-phonon scattering, whose calculated rates are unsure once they are so high, the mean width would be 3.4%. The fitted force constants give no imaginary phonon.", "The solution itself came to 2.22 W/(m K), as a mean over directions. That and the figures below may be far off, and count as no values. In our tests, crystals that were too anharmonic mostly came out at 0.4 to 0.9 times their measured conductivities, but CuI at 4 times. The force constants were fitted to the forces in 78 randomly displaced supercells, with Born charges found by perturbation theory with PBEsol+U, on the crystal as relaxed in that, with a U of 2.8 eV on Cr and 6.2 eV on Ni.", "By direction, the solution came to 2.50 W/(m K) along a, 2.36 along b and 1.54 along c, and its principal values are 1.54, 2.36 and 2.75. The lowest lies along c.", "The heat capacity is 3.15 MJ/(m³ K). In displacements as large as classical thermal motion's, the cubic forces are 23% of the harmonic ones. The strongest bonds set that figure, which says little of a loosely held atom. Over all the modes, most of which carry little heat, the phonons' widths are on average 9.9% of their frequencies, and would be 3.4% without four-phonon scattering. Four-phonon collisions make 36% of the scattering of those that carry the heat.", "Half of the heat is carried by phonons below 61 cm⁻¹, and nine tenths below 182, in a spectrum that reaches 3320 and whose widest gap runs from 1621 to 3255. Half is carried by free paths of over 6.9 nm, in modes that hold 1.0% of the heat capacity. Half is carried by phonons that are faster than 2.8 km/s, and half by those that live longer than 2.5 ps. These medians follow whichever modes still carry the heat, so more scattering can raise them.", "By frequency, in steps of 50 cm⁻¹ from zero, the shares of the heat are 38, 37, 12, 5, 3 and 2%, with 4% above 300. By branch, counted from the lowest at each wavevector, the first 6 carry 23, 31, 18, 5, 3 and 3%, and the other 48 together 17%.", "These are the 8 modes with the largest shares of the heat on this mesh of 350 wavevectors, each with its number of equivalent wavevectors, its frequency, speed and lifetime, and their joint share: branch 3 at q = (0, 1/5, 0), ×2, 41 cm⁻¹, 4.9 km/s, 6.6 ps, 2.6%; branch 2 at q = (0, 0, 1/5), ×2, 31 cm⁻¹, 3.0 km/s, 14 ps, 2.3%; branch 2 at q = (1/7, 0, −1/7), ×2, 27 cm⁻¹, 3.3 km/s, 14 ps, 2.3%; branch 1 at q = (0, 1/5, 1/5), ×4, 36 cm⁻¹, 3.0 km/s, 8.4 ps, 2.3%; branch 2 at q = (1/7, 1/5, 2/35), ×4, 36 cm⁻¹, 2.8 km/s, 10.0 ps, 2.2%; branch 2 at q = (0, 1/5, 0), ×2, 25 cm⁻¹, 2.9 km/s, 14 ps, 2.1%; branch 2 at q = (1/7, 0, 2/35), ×2, 28 cm⁻¹, 3.1 km/s, 12 ps, 2.1%; branch 3 at q = (0, 0, 1/5), ×2, 46 cm⁻¹, 4.4 km/s, 5.9 ps, 2.0%. The modes nearest Γ also stand for the longer waves that the mesh misses, so their shares, and those of the lowest frequencies, depend on the mesh. The four-phonon rates are sampled at random, so the lifetime and share of a mode that is scattered mostly that way can be far off.", "It would be 47% higher without four-phonon scattering, the same with one isotope of each element, and the same by relaxation times, which treat every collision as resisting the flow. Tunnelling between modes gives 39% of it, or 0.86 W/(m K), which is left out of the shares of the heat above. Our own correction for the longest sound waves, which phono3py's mesh samples poorly, gives 9% of the conductivity. In grains of 100 nm, whose walls scatter every phonon, it is 2.05 W/(m K), or 92% as much. That includes 0.86 W/(m K) of tunnelling, which was calculated again with the walls' scattering added to the modes' widths. Of the heat in those grains, tunnelling aside, half is carried below 68 cm⁻¹ and nine tenths below 201, and the lowest three branches carry 69%. With tunnelling, the conductivity within such a grain is 2.38 W/(m K) along a, 2.18 along b and 1.39 along c. Tunnelling isn't calculated again for the mean values without four-phonon scattering and with one isotope of each element, but is held at 0.86 W/(m K).", "By the fitted force constants, the lowest optical mode at Γ is 52 cm⁻¹, with 79% of its kinetic energy on O (55% on O3 and 20% on O2) and 20% on Cr; and the lowest mode of the waves that double the cell, at q = (0, 0, 1/2), is 53 cm⁻¹, with 49% of its kinetic energy on O (29% on O3 and 17% on O2), 30% on Cr and 20% on Ni. A mode can be low because its atoms are heavy, so these shares needn't show which atom is held most loosely.", "At 600 K its phonons are strongly damped. Heat then also shifts their frequencies, which is left out, and can change the value by a third or more. The widths and the four-phonon share may be too high, and the conductivity too low, since the crystal has stiff bonds, with phonons up to 3320 cm⁻¹, and where such bonds swing, as in a molecular ion, this method can overstate four-phonon scattering. Hydrogen's zero-point motion is large, and its effect on the force constants is left out. In our test, r²SCAN gave LiH 1.5 times its measured conductivity, and NaH 3 times a pressed pellet's.", "A separate calculation of its harmonic spectrum, by frozen waves, found no imaginary mode at its own wavevectors."]}, "run_times": {"this_property": ["Drawing of randomly displaced supercells: 3 s on 4 vCPUs (Intel Xeon).", "r²SCAN+U single point, 72 runs (spin-polarised): from 31 s (54 atoms, 2×2×2 k-mesh) to 6.7 min (90 atoms, 6 k-points) on 4 vCPUs, summing to 2.0 h.", "r²SCAN+U single point, 4 runs (spin-polarised): from 4 s (54 atoms, 18 k-points) to 5 s (90 atoms, 12 k-points) on one H100 GPU, summing to 18 s.", "r²SCAN+U single point, 6 runs (spin-polarised): from 11 s (72 atoms, 4 k-points) to 38 s (90 atoms, 2×2×2 k-mesh) on 16 vCPUs, summing to 2.3 min.", "PBEsol+U single point, 2 runs (18 atoms, spin-polarised): 15 s (48 k-points) and 38 s (243 k-points) on 4 vCPUs.", "PBEsol+U relaxation (18 atoms, 48 k-points, spin-polarised, 6 steps): 19 s on 4 vCPUs (AMD EPYC 9R45).", "PBEsol+U single point with band energies (18 atoms, 243 k-points, bands at 151 k-points, spin-polarised): 57 s on 4 vCPUs (Intel Xeon 6975P-C).", "PBEsol+U single point with band energies (18 atoms, 243 k-points, bands at 21 k-points, spin-polarised): 4 s on one H100 GPU.", "PBEsol+U DFPT permittivity and Born charges with their ground state (18 atoms, 100 k-points, further k-points of its own for the field's response, spin-polarised): 50 s on 16 vCPUs (AMD EPYC).", "phono3py and FourPhonon, phonon Boltzmann transport with three-phonon scattering and randomly sampled four-phonon processes, after a fit of force constants to given forces (18 atoms, 350 three-phonon q-points): 4.5 min on 16 vCPUs (AMD EPYC).", "Together these used 10 vCPU-hours and 21 s of an H100."]}}